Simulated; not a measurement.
{"formula": "Tl2BeSnS4", "space_group": "I-4", "property": "refractive index and optical absorption", "method": {"name": "r²SCAN+rVV10 by independent particles, moved to HSE06's gap, without excitons, local fields, phonons or spin–orbit coupling", "program": "dft", "known_error": "In our tests on 54 crystals with direct gaps over 1.2 eV, it missed the refractive index measured below the gap by 3% on average, while Abbe numbers were about a quarter too high, and absorption near the edge was often only half the measured."}, "notes": ["If p, d or f levels of Tl form a band edge, spin–orbit coupling mixes them, which can brighten a weak or forbidden transition, though not one that parity forbids.", "The onsets share the error of HSE06's gap. In our tests on 56 compounds of Tl, Pb or Bi, HSE06 without spin–orbit coupling missed the measured gap by 0.5 eV on average, and was usually too wide.", "Coordinates of k are in the reciprocal axes of the conventional cell.", "The remaining notes are on the crystal's structure and ground state.", "The gap in r²SCAN+rVV10 is typically 20 to 30% too narrow, by our tests.", "With spin–orbit coupling a gap in r²SCAN+rVV10 is usually too narrow, so it needn't be nearer the real one than the gap without."], "caution": "Some of these results are doubtful; see the notes after them.", "structure": {"cell": {"a": 6.933, "c": 8.106}, "sites": [["Tl", "2a", 0, 0, 0], ["Tl", "2c", 0, 0.5, 0.25], ["Be", "2b", 0, 0, 0.5], ["Sn", "2d", 0, 0.5, 0.75], ["S", "8g", 0.1513, 0.2328, 0.6098]], "relaxed_in": "r²SCAN+rVV10", "starting_structure": "a calculated one from the Alexandria database"}, "values": {"refractive_index_at_long_wavelengths": 2.63, "electronic_permittivity": 6.93, "refractive_index_at_589_nm": 2.86, "refractive_index_at_589_nm_by_polarisation": {"across c": 2.96, "along c": 2.66}, "birefringence_at_long_wavelengths": 0.246, "birefringence_at_589_nm": 0.303, "abbe_number": null, "onset_of_direct_absorption_at_1_per_μm_eV": 3.07, "onset_above_band_gap_eV": 0.59, "onset_of_direct_absorption_at_10_per_μm_eV": 3.17, "direct_absorption_at_589_nm_per_μm": 0, "efficiency_of_an_ideal_solar_cell_0.5_μm_thick_by_direct_absorption_percent": 3.1}, "ground_state": {"method": "r²SCAN+rVV10", "program": "dft", "energy_above_hull_meV_per_atom": 73, "magnetic_order": "none"}, "notes_on_the_results": {"notes": ["Every transition is moved up by 0.54 eV, which makes the least direct gap 2.99 eV, as in HSE06. The band gap in HSE06 is 2.48 eV, and without phonons nothing is absorbed between the two.", "The transition across r²SCAN+rVV10's least direct gap, at a point near k = (0, 0, 0.81), is forbidden or nearly so: its Kane energy 2|p|²/m is under 0.01 eV. The first transition at that point whose mean Kane energy is 1 eV or more lies 0.67 eV higher.", "The polarisations' onsets lie close together: their spread, from where one reaches 1 per μm to where all do, is 0.02 eV.", "Up to 10 eV, the mean ε₂, smoothed by 0.1 eV, has peaks of 8.0 at 3.4 eV, 9.4 at 4.4 eV and 11 at 6.1 eV.", "The mean index rises by 0.2270 from 656 to 486 nm, for an Abbe number of 8.2, which doesn't count, since with phonons the crystal would absorb some of that light across its indirect gap.", "Sunlight (AM1.5G) offers 6.4 mA/cm² above the band gap of 2.48 eV, of which a film 500 nm thick on a mirror, with no reflection at its front, absorbs 1.6 by direct transitions. With only the radiative loss of a perfect absorber with that gap, a film's efficiency would be 3.1%. With so indirect a gap a real film also absorbs with a phonon's help, as silicon does, and could be far more efficient.", "Spin–orbit coupling, which is left out, narrows the least direct gap by 0.28 eV, and may move the onsets by as much."]}, "run_times": {"this_property": ["HSE06 single point with band energies (8 atoms, 4×4×4 k-mesh, bands at 5 k-points): 23 s on 16 vCPUs (Intel Xeon).", "r²SCAN+rVV10 single point with independent-particle optics (8 atoms, 96 k-points, 48-point k-mesh for the optics, 70 bands, k·p interpolation between the k-points): 32 s on 4 vCPUs (Intel Xeon).", "r²SCAN+rVV10 single point with independent-particle optics (8 atoms, 96 k-points, 1 k-point for the optics, 15 empty bands): 24 s on 4 vCPUs (Intel Xeon).", "Together these used 9.9 vCPU-minutes."]}}